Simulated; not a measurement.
{"material": "amorphous Sc₀.₆Ti₀.₄O₁.₇ on 4H-SiC", "family": "amorphous insulators on GaN and silicon carbide", "design": {"channel": "4H-SiC", "host": "Sc", "guest": "Ti", "share": 0.4, "nitrogen": 0}, "what": "one cell of amorphous Sc₀.₆Ti₀.₄O₁.₇", "formula": "Sc24Ti16O68", "method": "Quenched from the melt with the learned potential PET-MAD, which also gave the vibrations, and relaxed with its cell in r²SCAN (our DFT code). The gap with vibrations is from one snapshot, so its difference from the gap at rest is noisy. A gap is at Γ. It passes over one filled level for every 20 anions, and up to as many empty ones that are spread over fewer than ten atoms. The optical permittivity is from r²SCAN in VASP.", "check_against_measurements": {"summary": "Barriers for holes were compared with 18 photoemission values from three groups, mostly of simple oxides on GaN. A change of insulator within one group's values was 0.63 eV off, against 1.03 eV for predicting no change, but among the metal oxides alone it was hardly better than predicting no change. Barriers for electrons failed the same check (1.6 eV off, no better than no change), and oxynitrides, the interface's own dipole and the other properties are unchecked.", "properties": {"barrier for holes": {"bar": "missed, with an error in a change of 0.63 eV, where 0.5 was allowed and predicting no change gives 1.03", "least_change_taken_as_resolved": "0.65 eV"}}, "failed": {"barrier for electrons": "an error in a change of 1.63 eV, against a bar of 0.50 and 1.60 for predicting no change"}}, "known_limit": "Against 12 measured cases on GaN and SiC, ten of this method's conduction edges were within about 0.8 eV, as often high as low. MgO's was about 3 eV too low, and that of an oxide of Al and Ti 1.5 eV too high. So a change in the barrier for electrons between insulators was no better than predicting none.", "caveats": ["By our own rule, a cell is partly crystallised if its cations' strongest Bragg peak is over half a perfect crystal's. Glassy ones have 0.15 to 0.4 of it, and some lie between.", "The hybrid's gaps of these glasses can miss those of real films by about 2 eV either way. Silica's is 9.9 eV against a measured 8.9 (Afanas'ev and Stesmans, 2000), and MgO's barriers on GaN are 2.3 eV for holes and 0.1 for electrons, against a measured 1.2 and 2.8 (Supardan and colleagues, 2019)."], "quench_ps": 13.8, "partly_crystallised": false, "density_g_cm3": 3.456, "optical_permittivity_zz": 4.096, "gap_ev": {"r2scan": 3.549, "hse06": 4.762, "dielectric_dependent_pbe0": 5.475, "dielectric_dependent_pbe0_with_vibrations": 5.207}, "cations": {"Sc": {"anions_around": 5.833, "median_bond_angstrom": 2.112}, "Ti": {"anions_around": 5.25, "median_bond_angstrom": 1.93}}, "largest_force_left_ev_angstrom": 0.029, "structure_from_learned_potential": {"lattice_angstrom": [[11.261, 0.0, 0.0], [0.0, 11.261, 0.0], [0.0, 0.0, 11.261]], "sites_fractional": [["O", 0.6286, 0.0513, 0.9872], ["O", 0.6225, 0.8008, 0.9634], ["O", 0.7585, 0.938, 0.1757], ["O", 0.6273, 0.5654, 0.2554], ["O", 0.482, 0.7955, 0.1354], ["O", 0.2244, 0.4596, 0.4305], ["Ti", 0.2385, 0.0507, 0.373], ["Ti", 0.4174, 0.1659, 0.6503], ["Sc", 0.8037, 0.5748, 0.607], ["O", 0.3413, 0.3078, 0.6015], ["Sc", 0.2961, 0.4262, 0.7228], ["O", 0.901, 0.603, 0.8633], ["O", 0.4842, 0.5152, 0.4601], ["Ti", 0.5139, 0.4796, 0.1207], ["Ti", 0.9457, 0.756, 0.8093], ["O", 0.7564, 0.4265, 0.4914], ["Sc", 0.6715, 0.7897, 0.1556], ["Ti", 0.1246, 0.1686, 0.8011], ["O", 0.9391, 0.455, 0.6527], ["O", 0.2152, 0.3536, 0.1694], ["Sc", 0.6232, 0.4106, 0.3694], ["Sc", 0.0667, 0.3494, 0.0637], ["Sc", 0.5679, 0.6883, 0.4103], ["O", 0.4461, 0.4092, 0.2566], ["O", 0.8474, 0.1387, 0.3196], ["O", 0.0048, 0.3697, 0.4439], ["Sc", 0.318, 0.6052, 0.4685], ["O", 0.3075, 0.1418, 0.0754], ["O", 0.1041, 0.1374, 0.4013], ["O", 0.0053, 0.1277, 0.7009], ["Sc", 0.3371, 0.8376, 0.225], ["O", 0.6629, 0.2858, 0.9081], ["O", 0.1568, 0.328, 0.7826], ["O", 0.4724, 0.3322, 0.0492], ["Ti", 0.8554, 0.2582, 0.209], ["O", 0.6322, 0.0431, 0.3978], ["Sc", 0.3828, 0.3575, 0.4267], ["O", 0.3691, 0.6038, 0.646], ["O", 0.5076, 0.1622, 0.206], ["Sc", 0.1537, 0.0516, 0.0494], ["O", 0.173, 0.6911, 0.5288], ["O", 0.544, 0.8411, 0.5447], ["O", 0.0928, 0.1945, 0.962], ["Ti", 0.532, 0.5772, 0.6954], ["Sc", 0.6155, 0.2141, 0.0772], ["Sc", 0.3804, 0.891, 0.5078], ["Sc", 0.8863, 0.9912, 0.7241], ["O", 0.8517, 0.0911, 0.868], ["O", 0.5641, 0.2289, 0.6697], ["O", 0.6404, 0.6521, 0.5744], ["Ti", 0.1979, 0.6554, 0.9823], ["O", 0.8867, 0.8741, 0.8897], ["Sc", 0.0029, 0.0443, 0.275], ["Ti", 0.4599, 0.7345, 0.9756], ["O", 0.652, 0.5067, 0.0192], ["O", 0.3092, 0.2159, 0.3338], ["O", 0.3886, 0.7416, 0.3781], ["O", 0.0256, 0.2237, 0.1997], ["O", 0.1278, 0.5066, 0.9779], ["O", 0.7017, 0.3394, 0.216], ["O", 0.2019, 0.9234, 0.4664], ["O", 0.9345, 0.3567, 0.92], ["Sc", 0.2248, 0.7056, 0.716], ["Sc", 0.8789, 0.3187, 0.5574], ["O", 0.3073, 0.8661, 0.684], ["O", 0.788, 0.2796, 0.7233], ["O", 0.9525, 0.9061, 0.374], ["O", 0.4761, 0.4314, 0.7629], ["O", 0.6875, 0.7872, 0.3373], ["Ti", 0.6271, 0.3421, 0.7614], ["O", 0.4002, 0.0761, 0.5196], ["Sc", 0.8357, 0.9984, 0.0276], ["Ti", 0.3164, 0.972, 0.8037], ["O", 0.6864, 0.5004, 0.7399], ["O", 0.6801, 0.9361, 0.7577], ["Ti", 0.5043, 0.1143, 0.3631], ["O", 0.9205, 0.4156, 0.1651], ["O", 0.4124, 0.8876, 0.9201], ["O", 0.5431, 0.6673, 0.8227], ["O", 0.1754, 0.9943, 0.881], ["Ti", 0.5719, 0.9559, 0.8804], ["O", 0.1885, 0.9871, 0.2311], ["O", 0.3201, 0.6737, 0.8772], ["Sc", 0.1292, 0.3038, 0.3325], ["O", 0.9406, 0.6518, 0.5127], ["Ti", 0.3569, 0.2631, 0.1595], ["O", 0.7971, 0.9199, 0.5602], ["O", 0.7906, 0.7275, 0.7219], ["O", 0.2293, 0.7498, 0.1063], ["O", 0.0033, 0.8491, 0.6792], ["O", 0.4676, 0.0473, 0.7787], ["Sc", 0.7723, 0.9446, 0.3624], ["Sc", 0.7214, 0.6378, 0.9053], ["Ti", 0.825, 0.2463, 0.8817], ["Sc", 0.0324, 0.8137, 0.5029], ["O", 0.4197, 0.5883, 0.0577], ["Sc", 0.7748, 0.5198, 0.1496], ["O", 0.7887, 0.6793, 0.078], ["O", 0.3977, 0.9735, 0.3318], ["O", 0.8065, 0.1892, 0.069], ["O", 0.5361, 0.2667, 0.4295], ["O", 0.9905, 0.0007, 0.1013], ["Ti", 0.6855, 0.8321, 0.6309], ["Sc", 0.0647, 0.5233, 0.5313], ["O", 0.1045, 0.7247, 0.8622], ["Sc", 0.0245, 0.4748, 0.82], ["O", 0.1526, 0.5383, 0.7006], ["O", 0.273, 0.1242, 0.7316]]}, "structure_after_r2scan": {"lattice_angstrom": [[11.46, -0.027, -0.051], [-0.027, 11.434, -0.266], [-0.051, -0.266, 10.759]], "sites_fractional": [["O", 0.6335, 0.0486, 0.9997], ["O", 0.6219, 0.7965, 0.9623], ["O", 0.7662, 0.9342, 0.1808], ["O", 0.6212, 0.5626, 0.2549], ["O", 0.488, 0.7816, 0.1413], ["O", 0.2339, 0.4499, 0.4336], ["Ti", 0.2412, 0.0547, 0.384], ["Ti", 0.4029, 0.1603, 0.6772], ["Sc", 0.8105, 0.5723, 0.604], ["O", 0.3333, 0.2987, 0.6175], ["Sc", 0.3025, 0.4391, 0.7303], ["O", 0.8922, 0.6048, 0.8466], ["O", 0.4886, 0.514, 0.4792], ["Ti", 0.5132, 0.4752, 0.116], ["Ti", 0.941, 0.7614, 0.8032], ["O", 0.7641, 0.4359, 0.4711], ["Sc", 0.6753, 0.7905, 0.1498], ["Ti", 0.1203, 0.1995, 0.7937], ["O", 0.9442, 0.4518, 0.6405], ["O", 0.2222, 0.3429, 0.1576], ["Sc", 0.6197, 0.4091, 0.3663], ["Sc", 0.0679, 0.3481, 0.0557], ["Sc", 0.5677, 0.6879, 0.4012], ["O", 0.4487, 0.4061, 0.2604], ["O", 0.8647, 0.1887, 0.3637], ["O", 0.0084, 0.3853, 0.4139], ["Sc", 0.3189, 0.6005, 0.4625], ["O", 0.3097, 0.1319, 0.0639], ["O", 0.1162, 0.1513, 0.4194], ["O", 0.9796, 0.1597, 0.7056], ["Sc", 0.3457, 0.8317, 0.226], ["O", 0.6981, 0.291, 0.9], ["O", 0.1729, 0.3471, 0.809], ["O", 0.4792, 0.3237, 0.0386], ["Ti", 0.864, 0.2769, 0.2192], ["O", 0.6363, 0.0454, 0.3903], ["Sc", 0.3887, 0.3489, 0.4405], ["O", 0.3638, 0.6037, 0.6471], ["O", 0.5144, 0.1649, 0.2022], ["Sc", 0.1476, 0.0485, 0.0578], ["O", 0.175, 0.6873, 0.5199], ["O", 0.541, 0.8364, 0.5405], ["O", 0.0907, 0.1813, 0.9532], ["Ti", 0.5332, 0.5689, 0.6708], ["Sc", 0.6305, 0.2181, 0.0726], ["Sc", 0.3804, 0.8907, 0.5149], ["Sc", 0.8932, 0.9941, 0.7165], ["O", 0.8284, 0.0908, 0.8583], ["O", 0.5466, 0.2202, 0.6991], ["O", 0.6488, 0.6535, 0.5642], ["Ti", 0.185, 0.6588, 0.9902], ["O", 0.8919, 0.8843, 0.8883], ["Sc", 0.0012, 0.0636, 0.2933], ["Ti", 0.4607, 0.7198, 0.9683], ["O", 0.645, 0.5064, 0.0098], ["O", 0.3187, 0.2131, 0.3329], ["O", 0.3887, 0.7383, 0.3786], ["O", 0.0281, 0.2312, 0.1987], ["O", 0.1153, 0.5159, 0.993], ["O", 0.7032, 0.3477, 0.2084], ["O", 0.2047, 0.9226, 0.4673], ["O", 0.9502, 0.3479, 0.8937], ["Sc", 0.2222, 0.703, 0.7154], ["Sc", 0.8801, 0.3158, 0.5179], ["O", 0.306, 0.8594, 0.689], ["O", 0.773, 0.2825, 0.6796], ["O", 0.9528, 0.9241, 0.3877], ["O", 0.4835, 0.4347, 0.7481], ["O", 0.6926, 0.785, 0.3405], ["Ti", 0.6323, 0.3432, 0.7592], ["O", 0.3993, 0.0746, 0.5332], ["Sc", 0.8329, 0.0071, 0.0313], ["Ti", 0.3056, 0.9616, 0.8239], ["O", 0.6866, 0.5029, 0.7308], ["O", 0.6511, 0.9258, 0.7625], ["Ti", 0.5079, 0.1142, 0.3614], ["O", 0.9172, 0.4179, 0.1482], ["O", 0.4113, 0.8723, 0.9303], ["O", 0.5366, 0.663, 0.8127], ["O", 0.182, 0.9396, 0.9159], ["Ti", 0.5597, 0.9515, 0.8953], ["O", 0.1803, 0.0007, 0.2383], ["O", 0.309, 0.6646, 0.8826], ["Sc", 0.1448, 0.3059, 0.3298], ["O", 0.9453, 0.6557, 0.5128], ["Ti", 0.3646, 0.2541, 0.1497], ["O", 0.7884, 0.9288, 0.571], ["O", 0.7876, 0.735, 0.7216], ["O", 0.2199, 0.7455, 0.1272], ["O", 0.0052, 0.8541, 0.6749], ["O", 0.4487, 0.0494, 0.8091], ["Sc", 0.772, 0.9379, 0.3715], ["Sc", 0.7156, 0.6368, 0.8937], ["Ti", 0.8461, 0.2422, 0.8257], ["Sc", 0.0414, 0.8122, 0.4941], ["O", 0.4195, 0.5795, 0.054], ["Sc", 0.77, 0.5194, 0.1441], ["O", 0.787, 0.6737, 0.0738], ["O", 0.397, 0.9758, 0.3315], ["O", 0.8098, 0.1795, 0.097], ["O", 0.5413, 0.2667, 0.4385], ["O", 0.9857, 0.0104, 0.113], ["Ti", 0.6798, 0.8294, 0.6302], ["Sc", 0.0654, 0.5248, 0.5217], ["O", 0.0926, 0.7105, 0.8568], ["Sc", 0.0234, 0.4904, 0.8157], ["O", 0.1543, 0.5347, 0.6942], ["O", 0.2479, 0.1088, 0.7482]]}, "run_times": ["r²SCAN and HSE06 on the channel's crystal in our DFT code (8 atoms): 8 s on 16 vCPUs (Intel Xeon).", "melt, quench and vibrations of the glass with PET-MAD, 6 runs (108 atoms): 1,281 to 2,616 s each on 4 vCPUs (AMD EPYC, Intel Xeon).", "r²SCAN relaxation of the glass in our DFT code, 6 runs (108 atoms): 129 to 663 s each on 16 vCPUs (AMD EPYC, Intel Xeon).", "levels of the glass in our DFT code, once with HSE06 and twice with dielectric-dependent PBE0, 6 runs (108 atoms): 391 to 522 s each on 16 vCPUs (AMD EPYC, Intel Xeon).", "melt and quench of the insulator on the channel with PET-MAD, 10 runs (280 atoms): 583 to 1,623 s each on 16 vCPUs (AMD EPYC, Intel Xeon).", "r²SCAN relaxation of the stack in our DFT code, 10 runs (376 atoms): 268 to 751 s each on 16 vCPUs (AMD EPYC, Intel Xeon)."]}